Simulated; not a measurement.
{"property": "capture of carriers at a defect's level", "host": "β-Ga₂O₃", "formula": "Ga2O3", "space_group": "C2/m", "defect": "Al on a site of Ga next to an interstitial O", "symbol": "Al_Ga–O_i", "level": "(0/-1)", "lies_on": "site 2 of Ga's 2 kinds (6 O at a mean 2.00 Å in the crystal)", "series": ["Capture at the levels of Al_Ga–O_i in β-Ga₂O₃", "Capture at the (0/-1) level of Al_Ga in β-Ga₂O₃, alone and with a neighbouring defect", "Capture at the (0/-1) level of O_i in β-Ga₂O₃, alone and with a neighbouring defect"], "method": "Every value is calculated by DFT, and not measured, in our plane-wave PAW DFT code. Each is under its method's name: the screened hybrid HSE06; DD-r²SCAN, which is r²SCAN with a share of 1/ε∞ = 0.265 of unscreened exact exchange; the middle-range hybrid HISS; or plain r²SCAN, whose gap is too narrow. The cell has 170 sites, on r²SCAN's lattice, with one mean-value k-point and smooth cutoffs centred on 510 eV (HSE06 and HISS) and 540 eV (DD-r²SCAN and r²SCAN). Each charge's start came from a search of many sites, shapes and spins in r²SCAN and HSE06, on an earlier build. HSE06 relaxed those starts. To find two states that a downhill path joins, one charge's structure is then given the other charge and relaxed. Each method relaxed both states at those spins, and followed each along the line through the minima, with closed shells kept unpolarised. Lower electronic states were searched for at both minima's structures, and not at the other points. The points take a looser SCF tolerance than the default, which moved a test's energy by under 0.2 meV. Where the carrier leaves its orbital on the defect, the difference of the two curves is extended as a straight line. Levels have Kumagai and Oba's correction (Phys. Rev. B 89, 195205), and count from that method's own band edges. The ions beyond the cell are added, as a second vibration that a point charge displaces, to the relaxation energies, Huang–Rhys factors, light, barriers and cross-sections. Cross-sections follow Alkauskas, Yan and Van de Walle (Phys. Rev. B 90, 075202), on each method's anharmonic curves. All take HSE06's electron–phonon coupling with the bands within 26 meV of the edge, uncorrected for the cell's charge, and a point charge's Sommerfeld factor at HSE06's harmonic mean mass. That analysis is by our own code. There is no spin–orbit coupling, dispersion term, vibrational entropy or narrowing of the gap by vibrations.", "lab_check": {"result": "This kind missed most of the marks that were set before it was compared with measurements. Only its levels passed. The figures are HSE06's, mostly for Si, Ge and GaN, and no gate oxide or silicon nitride was checked.", "levels": "Passed in HSE06 and DD-r²SCAN, and missed in the other two. 55 of 57 were found, and missed by 0.13 eV on average (10% of the gap), and by up to 0.67. DD-r²SCAN's missed by 0.13, HISS's by 0.18 and r²SCAN's by 0.28. Differences within a host missed by 0.14 eV, which is 90% of their mean size, though those over 0.2 eV had the right sign in 93% of pairs. The only three in oxides (Ga₂O₃ and ZnO) were all about 0.4 eV too shallow (34 to 71% of their depth). HSE06's gaps of GaN and AlN are 8% too narrow, and the other hybrids' 5 to 16% too wide. Oxides' gaps may be further off.", "relaxation_energies": "Missed. 20 were too large by 0.17 eV on average (53% of the measured mean), as an offset and not a factor, and the other hybrids' were larger still. In GaN about 0.07 eV of that comes from how the measured ones are defined. Changes within a host were good to 28%, and those over 0.1 eV had the right sign in 96% of pairs. Ten phonon energies were 37% too low, largely as they leave out the ions beyond the cell.", "light": "Missed. All 16 energies were too low, by 0.45 eV on average (17%; DD-r²SCAN's missed by 12% and HISS's by 11%) and by up to 1.3 in ZnO, though changes over 0.2 eV within a host all had the right sign. Ten widths in GaN were within 11% on average, but their order was unreliable.", "cross_sections": "Missed badly. 30 of 44 got a value. The 16 that release under three times their relaxation energy were off by a median factor of 10, and by up to 10⁵. The other 14 were off by a median factor of about 6,000, and by up to 10¹⁰ or more, nearly all too low, as were all 7 at attractive centres.", "barriers": "Missed. The cross-sections' own had a value for only 11, which missed by 0.02 eV on average, or as much as their size. Of the 16 classical barriers on the curves, 8 were under 0.1 eV, and the rest were 0.12 to 2.3 eV. So a high barrier or a small cross-section here doesn't show that the real capture is slow."}, "known_error": "A random sample, of 69 levels of 25 defects, was repeated in HSE06 in a cell about twice as large, at one k-point. In gaps over 2 eV the levels moved by 0.3% of the gap on average, the relaxation energies by 1.5% of their mean and the barriers by 5% of theirs. In narrower gaps those were 1.3%, 7% and 27%, the last mostly in a few cases. Cross-sections typically moved under twofold, but at worst by over 10⁵ (in Ge). By the later, fuller set of those repeats, about one in nine distances between the minima, and one in seven Huang–Rhys factors, moved by 10% or more. Searching 26 crossings in all coordinates changed their barriers by about 20% of their mean, and lowered 5 by over 0.1 eV. In a small cell, VASP's HSE06 repeated 172 sums of the two relaxation energies to 0.3% of their mean in the wider gaps, and to 0.5% in the narrower. In one more it ended in another electronic state, and was 55% higher. A barrier that rests on an extended curve is rough. Searching 61 defects again, with three times the random moves, found a lower state at 7 of their 183 stable charges (4%).", "definitions": "Q is the mass-weighted distance along the straight line from the higher charge's minimum (x = 0) to the lower's (x = 1). A charge's relaxation energy is its energy at the other's structure above its own minimum. Its phonon energy is from the cell's curvature along Q about that minimum, and its Huang–Rhys factor counts the phonons in its relaxation. A barrier on the curves is the least classical energy at which the two states meet, with the carrier at its band's edge. Tunnelling or a crossing off the line can make a real activation energy far lower, and a repulsive centre's field adds to it. Marcus's is (released − λ)²/4λ, for the mean relaxation energy λ, where the two are within twofold. A capture is inverted if it releases more than the final charge's relaxation energy. Light's energies are vertical ones, between the level and that band's edge. They're given where they lie in the gap and both charges keep the carrier on the defect, and don't show that it glows. A width is at half height, for a Gaussian. It takes one vibration along the line for all those in the cell, and so is narrower than they would give wherever soft and stiff ones both take part. A cross-section is for direct capture by many phonons alone, into one final structure, and is the coefficient over √(3kT/m), with the density-of-states mass. It leaves out capture through excited or hydrogen-like states, other vibrations, Auger capture and light, so a real one can be far larger. The carrier is taken to be in its band, though many oxides trap holes by themselves. A host's atom between the sites, with an empty site beside it, has sometimes just swung aside by about 1 Å, with its bonds whole. A small v is a vacancy.", "notes_with_values_in_HSE06_unless_they_name_another_method": ["In this host HSE06 traps a hole with no defect, about 0.24 eV from its band's edge. So a defect binds one only by as much as its level is deeper than that.", "Some of these results are doubtful; see the notes after them."], "band_gap_eV": {"HSE06": 4.21, "DD-r²SCAN": 5.54, "HISS": 5.39, "r²SCAN": 3.02}, "level_above_valence_band_eV": {"HSE06": 3.53, "DD-r²SCAN": 4.13, "HISS": 4.34, "r²SCAN": 2.36}, "distance_between_the_minima_u½Å": {"HSE06": 6.28, "DD-r²SCAN": 6.26, "HISS": 6.45, "r²SCAN": 6.03}, "longest_move_of_an_atom_Å": {"HSE06": 0.96, "DD-r²SCAN": 0.96, "HISS": 0.98, "r²SCAN": 0.91}, "part_of_each_relaxation_energy_from_ions_beyond_the_cell_eV": 0.3, "states": [{"charge": 0, "net_spin_μB": 0, "structure_in_HSE06": "One Al lies on a 6-fold site of Ga, with 6 O at 1.85 to 2.04 Å. One O lies 0.91 Å from a 3-fold site of O, with 1 O at 1.42 Å and 1 Ga at 1.85 Å. Those two atoms are 2.74 Å apart.", "relaxation_energy_eV": {"HSE06": 2.78, "DD-r²SCAN": 3.01, "HISS": 3.37, "r²SCAN": 2.1}, "phonon_energy_meV": {"HSE06": 31, "DD-r²SCAN": 32, "HISS": 32, "r²SCAN": 29}, "Huang_Rhys_factor": {"HSE06": 85.0, "DD-r²SCAN": 90.0, "HISS": 100.0, "r²SCAN": 65.0}}, {"charge": -1, "net_spin_μB": 1, "structure_in_HSE06": "One O lies between the sites, with 4 Ga at 1.99 to 2.54 Å and 2 O at 2.12 to 2.13 Å. One Al lies on a 6-fold site of Ga, with 6 O at 1.81 to 2.02 Å. Those two atoms are 3.47 Å apart.", "relaxation_is_a_rough_one_from_an_extended_curve_in": "HSE06, DD-r²SCAN, HISS and r²SCAN", "relaxation_energy_eV": {"HSE06": 4.76, "DD-r²SCAN": 5.17, "HISS": 5.66, "r²SCAN": 3.77}, "phonon_energy_meV": {"HSE06": 34, "DD-r²SCAN": 36, "HISS": 36, "r²SCAN": 34}, "Huang_Rhys_factor": {"HSE06": 130.0, "DD-r²SCAN": 140.0, "HISS": 150.0, "r²SCAN": 110.0}}], "electron_capture": {"reaction": "Al_Ga–O_i(0) + e⁻ → Al_Ga–O_i(-1)", "centre": "neutral", "energy_released_eV": {"HSE06": 0.68, "DD-r²SCAN": 1.42, "HISS": 1.05, "r²SCAN": 0.66}, "barrier_rests_on_an_extended_curve_in": "HSE06 and r²SCAN", "barrier_on_the_curves_eV": {"HSE06": 0.89, "DD-r²SCAN": 0.71, "HISS": 0.94, "r²SCAN": 0.7}, "Marcus's_barrier_eV": {"HSE06": 0.63, "DD-r²SCAN": 0.44, "HISS": 0.66, "r²SCAN": 0.44}, "absorbed_light_that_frees_the_carrier_eV": {"HSE06": 3.46, "DD-r²SCAN": 4.42, "HISS": 4.42, "r²SCAN": 2.76}, "direct_multiphonon_cross_section_at_300_K_cm²": {"HSE06": "under 1e-24", "DD-r²SCAN": "under 1e-24", "HISS": "under 1e-24", "r²SCAN": "under 1e-24"}, "in_HSE06": {"coupling_eV_per_u½Å": 0.013, "coupling_taken_at": "Al_Ga–O_i(-1)", "Sommerfeld_factor_at_300_K": 1.0}}, "hole_capture": {"reaction": "Al_Ga–O_i(-1) + h⁺ → Al_Ga–O_i(0)", "centre": "attractive", "energy_released_eV": {"HSE06": 3.53, "DD-r²SCAN": 4.13, "HISS": 4.34, "r²SCAN": 2.36}, "barrier_on_the_curves_eV": {"HSE06": 0.22, "DD-r²SCAN": "not found, as the level stops moving", "HISS": 0.38, "r²SCAN": 0.03}, "Marcus's_barrier_eV": {"HSE06": 0.0, "DD-r²SCAN": 0.0, "HISS": 0.0, "r²SCAN": 0.03}, "emitted_light_eV": {"HSE06": 0.74, "DD-r²SCAN": 1.12, "HISS": 0.97, "r²SCAN": 0.26}, "its_width_at_0_K_eV": {"HSE06": 0.47, "DD-r²SCAN": 0.48, "HISS": 0.49}, "doubts_on_the_cross_section": "In HSE06 and HISS the curves cross close to the minimum at which the coupling was taken, where a coupling that is linear in the move vanishes, so the cross-section may be off tenfold or more, mostly by being too small. An attractive centre often captures much faster through its hydrogen-like states.", "direct_multiphonon_cross_section_at_300_K_cm²": {"HSE06": 5.8e-16, "HISS": 4.5e-17}, "its_range_among_the_hybrids_in_decades": 1.1, "in_HSE06": {"coupling_eV_per_u½Å": 0.036, "coupling_taken_at": "Al_Ga–O_i(-1)", "Sommerfeld_factor_at_300_K": 28.0, "coefficient_at_300_K_cm³_per_s": 3.5e-09, "cross_section_cm²": {"150 K": 4.5e-16, "450 K": 9.2e-16}, "its_activation_energy_near_300_K_eV": 0.02}}, "agreement_between_methods": {"the_level_lies": {"in the gap's upper half": "HSE06, DD-r²SCAN, HISS and r²SCAN"}, "the_lower_barrier_on_the_curves_is": {"the hole's": "HSE06, HISS and r²SCAN"}, "the_electron's_capture_is": {"not inverted": "HSE06, DD-r²SCAN, HISS and r²SCAN"}, "the_hole's_capture_is": {"inverted": "HSE06, DD-r²SCAN, HISS and r²SCAN"}, "range_of_λ_among_the_hybrids_as_percent_of_its_mean": 18}, "atoms_in_HSE06": {"orbital_that_takes_the_carrier": "By Löwdin's projections at x = 0.5 and one k-point, which can make like atoms differ, it has 50% on O1 (mostly p), 35% on O2 (mostly p) and 5% on O9 (mostly p), and 1% on the half of the atoms that is furthest from the defect.", "bonds_and_near_distances_that_change_most_Å_from_0_to_-1": ["Ga3–O1 2.814 → 1.991", "O2–O1 1.416 → 2.123", "Ga1–O2 2.362 → 1.880", "O1–O9 2.53 → 2.13", "Ga2–O11 1.964 → 2.113", "Ga1–O1 1.852 → 1.998", "Ga1–O10 1.834 → 1.913"], "columns": "atom | place at x = 0, in Å from the defect's middle | move to x = 1, in Å | moments at x = 0 and 1, in μB | Bader charges likewise", "nearest_atoms": ["O1 | 0.57 0.79 -0.96 | 0.49 0.82 -0.04 | 0.00 0.66 | -0.67 -0.94", "Al1 | -0.57 -0.79 0.96 | -0.02 0.02 -0.07 | 0.00 0.00 | 2.59 2.59", "O2 | -0.52 0.76 -0.06 | -0.14 -0.09 -0.15 | 0.00 0.17 | -0.86 -1.36", "Ga1 | -0.57 0.82 -2.42 | 0.11 0.04 0.36 | 0.00 0.00 | 1.99 2.02", "O3 | -2.41 -0.74 0.57 | -0.05 -0.06 0.04 | 0.00 0.01 | -1.43 -1.42", "O4 | -0.68 -2.20 2.22 | -0.01 0.00 -0.02 | 0.00 0.00 | -1.45 -1.44", "O5 | -0.21 -2.15 -0.31 | -0.02 -0.03 -0.02 | 0.00 0.00 | -1.44 -1.44", "O6 | 1.31 -0.71 1.44 | -0.01 0.00 -0.02 | 0.00 0.00 | -1.43 -1.43", "O7 | -0.70 0.74 2.31 | 0.01 -0.02 -0.04 | 0.00 0.00 | -1.42 -1.42", "O8 | 2.44 -0.73 -1.69 | -0.12 -0.01 0.04 | 0.00 0.00 | -1.33 -1.34", "O9 | 2.42 2.36 -1.69 | 0.45 0.06 -0.09 | 0.00 0.16 | -1.33 -1.26", "O10 | 0.81 0.82 -3.63 | -0.02 -0.02 0.11 | 0.00 0.00 | -1.34 -1.34", "Ga2 | -0.57 2.41 0.91 | 0.06 -0.09 -0.14 | 0.00 0.00 | 2.05 2.05", "Ga3 | 2.68 2.31 0.12 | -0.08 -0.04 -0.05 | 0.00 0.00 | 1.99 2.02", "O11 | -0.67 3.86 2.23 | 0.00 0.00 -0.02 | 0.00 0.00 | -1.35 -1.35"]}, "curves_in_HSE06": {"columns": "x | Q in u½Å | the cell's energy in eV above its own minimum, of Al_Ga–O_i(0) | of Al_Ga–O_i(-1). Brackets mark a point that the curve leaves out, as one charge's electrons are changing their state there or before it, and a dash one that wasn't obtained.", "points": ["-0.85 | -5.35 | 2.652 | (3.996)", "-0.59 | -3.68 | 1.351 | (2.712)", "-0.36 | -2.28 | 0.574 | (1.945)", "-0.18 | -1.11 | 0.144 | (1.521)", "0.00 | 0.00 | 0.000 | (1.380)", "0.12 | 0.79 | 0.072 | (1.451)", "0.25 | 1.57 | 0.274 | (1.647)", "0.38 | 2.36 | 0.577 | (1.840)", "0.50 | 3.14 | 0.942 | 1.308", "0.62 | 3.93 | 1.329 | 0.738", "0.75 | 4.71 | 1.712 | 0.329", "0.88 | 5.50 | 2.090 | 0.083", "1.00 | 6.28 | 2.483 | 0.000", "1.16 | 7.31 | 3.077 | 0.153", "1.32 | 8.29 | 3.813 | 0.630", "1.46 | 9.19 | 4.735 | 1.436", "1.60 | 10.07 | (5.955) | 2.629"]}, "repeats": {"HSE06_in_80_sites_at_one_k_point": {"note": "A relaxation energy is a rough one, from an extended curve.", "level_above_valence_band_eV": 3.55, "distance_u½Å": 6.21, "relaxation_energies_eV": [2.72, 4.89], "barriers_eV": {"electron": 0.89, "hole": 0.25}}, "HSE06_in_340_sites_at_one_k_point": {"note": "A relaxation energy is a rough one, from an extended curve.", "level_above_valence_band_eV": 3.54, "distance_u½Å": 6.35, "relaxation_energies_eV": [2.79, 4.67], "barriers_eV": {"electron": 0.91, "hole": 0.24}, "cross_sections_at_300_K_cm²": {"electron": "under 1e-24", "hole": 1.2e-15}}}, "host_crystal": {"primitive_cell_Å": ["0.0000 3.0398 0.0000", "-1.3888 0.0000 5.6410", "6.1283 -1.5199 0.0022"], "supercell_matrix": [[-2, -2, -1], [-4, 1, 0], [1, -1, -2]], "nearest_image_Å": 12.6, "means_over_directions_in_r²SCAN": {"optical_permittivity": 3.78, "static_permittivity": 11.0, "mean_longitudinal_optical_phonon_meV": 80}, "masses_of_one_band_and_valley_in_HSE06": {"electron": {"density_of_states": 0.27, "harmonic_mean": 0.27}, "hole": {"density_of_states": 3.7, "harmonic_mean": 3.6}}}, "notes_on_the_results": {"notes_with_values_in_HSE06_unless_they_name_another_method": ["This Al_Ga–O_i(0) lies 0.05 eV above the lowest that was found at that charge. The level between the two charges' lowest states is at 3.58 eV from the valence band's edge.", "At the other charge's structure Al_Ga–O_i(0) has a lower electronic state than the one whose values are given: by 0.05 eV in HSE06 (net spin 0 μB), 0.15 eV in DD-r²SCAN (net spin 0 μB) and 0.12 eV in HISS (net spin 0 μB).", "Al_Ga–O_i(-1) is never the lowest charge (a negative U), by at least 0.32 eV: 0 and -2 are equal at 3.26 eV from the valence band's edge.", "In HSE06, DD-r²SCAN, HISS and r²SCAN an atom moves by over 0.6 Å, so one straight vibration describes the change only roughly.", "In DD-r²SCAN the level stops moving along the line before it reaches the valence band. An excited state, which an extended curve may follow, or other motions could still take it there, so this doesn't show that holes are captured slowly."]}, "run_times": ["HSE06 relaxation and search for lower electronic states in our DFT code, 3 runs (171 atoms): 24 to 28 s each on one H100.", "HSE06 in our DFT code: both charges' relaxations, the points of both curves, and the searches for lower electronic states, 3 runs (81 to 341 atoms): 117 to 876 s each on one H100.", "HSE06 relaxation of the perfect supercell, and band edges in the primitive cell, in our DFT code, 3 runs (80 to 340 atoms): 13 to 27 s each on one H200.", "HSE06 electron–phonon couplings with the band edges in our DFT code, 2 runs (171 to 341 atoms): 118 to 574 s each on one H100.", "DD-r²SCAN in our DFT code: both charges' relaxations, the points of both curves, and the searches for lower electronic states (171 atoms): 388 s on one H100.", "DD-r²SCAN relaxation of the perfect supercell, and band edges in the primitive cell, in our DFT code (170 atoms): 17 s on one H200.", "HISS in our DFT code: both charges' relaxations, the points of both curves, and the searches for lower electronic states (171 atoms): 391 s on one H100.", "HISS relaxation of the perfect supercell, and band edges in the primitive cell, in our DFT code (170 atoms): 51 s on one H200.", "r²SCAN in our DFT code: both charges' relaxations, the points of both curves, and the searches for lower electronic states (171 atoms): 1,292 s on 32 vCPUs (Intel Xeon 6975P-C).", "r²SCAN relaxation of the perfect supercell, and band edges in the primitive cell, in our DFT code (170 atoms): 20 s on 32 vCPUs (AMD EPYC).", "HSE06 search for the two states' crossing in all coordinates, in our DFT code (171 atoms): 1,235 s on one H100."]}